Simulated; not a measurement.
{"formula": "Hf2PtAu", "space_group": "P2_1/m", "property": "relaxed structure and formation energy", "method": {"name": "r²SCAN", "program": "our DFT code", "known_error": "On alloys and other crystals with few anions or none in our tests, it missed measured formation enthalpies by 0.05 eV per atom and volumes by 1.5% on average. Its competing phases and elements may have used any of our builds. Put on one zero, their energies agreed within 0.13 meV per atom in nine of ten, but about one magnetic run in fifty ended in another state."}, "notes": ["A learned potential took the relaxation's first steps, and DFT finished it. No distortion of lower symmetry was looked for, except any that an order of spins or orbitals brings, so the crystal may be unstable against one.", "The values with spin–orbit coupling rest on a further run, with no atom moved. All the others leave it out. In our tests on six compounds, our DFT code and VASP differed by 0.01 eV per atom on average in the coupling's effect on the formation energy.", "The hull is built from a list of measured and predicted phases of these elements, in the same method. Most of those were relaxed by a learned potential and then loosely by DFT, which in a few left the potential's cell as it was.", "In our tests the cohesive energies of 22 transition metals missed by 0.4 eV per atom on average, and a compound carries its elements' errors in proportion.", "The states at the Fermi level are averaged over about 0.1 eV.", "A label such as Hf1 counts that element's sites, in the structure's order.", "The formation energy is relative to hcp Hf, fcc Pt and fcc Au.", "Our list of phases has no other structure of this formula, so none was compared."], "values": {"formation_energy_eV_per_atom": -0.878, "energy_above_hull_meV_per_atom": 25, "cohesive_energy_eV_per_atom": 6.33, "band_gap_eV": 0.0, "states_at_fermi_level_per_eV_per_atom": 0.6, "unenhanced_sommerfeld_coefficient_mJ_per_K2_per_mol_of_atoms": 1.41, "density_g_per_cm3": 16.11, "volume_Å3_per_atom": 19.3, "magnetic_order": "none", "formation_energy_with_spin_orbit_eV_per_atom": -0.907, "band_gap_with_spin_orbit_eV": 0.0, "states_at_fermi_level_with_spin_orbit_per_eV_per_atom": 0.59, "dimensions_of_bonding": 3, "is_polar": false, "nearest_neighbours_Å": {"Hf–Pt": 2.74, "Hf–Au": 2.79}, "neighbours": {"Hf1": "4 Pt (1 at 2.74, 2 at 2.79 and 1 at 3.04 Å), 3 Au (2 at 2.83 and 1 at 2.97 Å) and 6 Hf at 3.35 to 3.56 Å", "Hf2": "3 Pt (2 at 2.78 and 1 at 2.94 Å), 4 Au (1 at 2.79, 2 at 2.85 and 1 at 2.96 Å) and 8 Hf at 3.35 to 3.70 Å", "Pt": "7 Hf at 2.74 to 3.04 Å and 2 Au at 2.87 Å", "Au": "7 Hf at 2.79 to 2.97 Å and 2 Pt at 2.87 Å"}, "lowest_mixture_of_other_formulas": [{"formula": "HfAu", "space_group": "P4/nmm", "share_of_atoms": 0.5, "formation_energy_eV_per_atom": -0.584, "structure_is_from": "the Materials Project"}, {"formula": "HfPt", "space_group": "Cmcm", "share_of_atoms": 0.5, "formation_energy_eV_per_atom": -1.221, "structure_is_from": "the Materials Project"}], "energy_above_that_mixture_meV_per_atom": 25}, "structure": {"cell": {"a": 5.503, "b": 4.307, "c": 6.908, "beta": 109.42}, "sites": [["Hf", "2e", 0.2064, 0.25, 0.4326], ["Hf", "2e", 0.2243, 0.25, 0.9218], ["Pt", "2e", 0.6783, 0.25, 0.2958], ["Au", "2e", 0.687, 0.25, 0.7933]], "relaxed_in": "r²SCAN", "before_relaxation": {"source": "a guess, made by putting other elements into another crystal's structure, and relaxing or resizing it with learned potentials", "space_group": "P2_1/m", "cell": {"a": 5.469, "b": 4.324, "c": 6.882, "beta": 109.02}, "sites": [["Hf", "2e", 0.2034, 0.25, 0.4312], ["Hf", "2e", 0.2185, 0.25, 0.9223], ["Pt", "2e", 0.678, 0.25, 0.2944], ["Au", "2e", 0.6819, 0.25, 0.7929]]}}, "notes_on_the_results": {"notes": ["The relaxed crystal is itself among the listed phases, one built by analogy with a form of Hf₂NiPt.", "No lower state came from starting with parallel or opposed spins."]}, "run_times": {"relaxation_and_ground_state": ["The learned potential PET-MAD, first guess at the structure, which DFT may not use (8 atoms): 13 s on 4 vCPUs (Intel Xeon).", "Our DFT code, r²SCAN single point, 9 runs (8 atoms): from 15 s (210 k-points, light settings) to 80 s (210 k-points, spin-polarised, light settings) on 4 vCPUs (Intel Xeon), summing to 7.0 min.", "Our DFT code, r²SCAN single point, 3 runs: from 22 s (8 atoms, 560 k-points) to 37 s (16 atoms, 120 k-points, spin-polarised, light settings) on 16 vCPUs (Intel Xeon), summing to 92 s.", "Our DFT code, r²SCAN relaxation, 2 runs (8 atoms): 20 s (240 k-points, 7 steps) and 46 s (560 k-points, 4 steps) on 16 vCPUs (Intel Xeon).", "Our DFT code, r²SCAN single point with band energies (8 atoms, 294 k-points, bands at 421 k-points): 21 s on 16 vCPUs (Intel Xeon).", "Our DFT code, r²SCAN single point with density of states (8 atoms, 150 k-points, 1,200-point k-mesh for the density of states): 19 s on 16 vCPUs (Intel Xeon).", "Our DFT code, r²SCAN+SOC single point with density of states (8 atoms, 150 k-points, 1,200-point k-mesh for the density of states): 85 s on 16 vCPUs (Intel Xeon).", "Together these used 1.7 vCPU-hours."]}}